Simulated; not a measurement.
{"film": "amorphous In–Ga–Zn oxide (In:Ga:Zn = 2:1:1)", "defect": "one added H", "method": "Plane-wave PAW DFT in VASP 6.6.1, with the potentials In_d, Ga_d_GW, Zn, O and H, at 450 eV, in a periodic amorphous cell of about 72 metal atoms, made self-consistent at the one k-point (¼, ¼, ¼). Each run begins with a rough one in PBEsol, which in a charged cell gives a BRMIX warning, as it starts from neutral atoms. Every run is a single point at a structure that r²SCAN relaxed in our DFT code, in a cell that a learned potential had quenched. A defect's structure is a minimum from a search about one site. It needn't be the lowest there, nor its charge the stable one. The cell has one defect for about 100 O, and a uniform background cancels any charge. Its O are matched to the perfect film's by the least movement, which also names any vacant site, and a distance from the defect is from the nearest of that site and its H. r²SCAN and LAK are meta-GGAs, and HSE06 is a screened hybrid. A quadrupole coupling, as NMR sees it, is C_Q = eQV_zz/h, where V_zz is the largest principal value in size of the electric field gradient at the nucleus, with the atoms at rest and no spin. η is that tensor's asymmetry, from 0 to 1, and near 1 the sign of C_Q means little. Q is 2.85783 for ²H, −25.58 for ¹⁷O, 772 for ¹¹⁵In, 107 for ⁷¹Ga and 122 for ⁶⁷Zn, in mb (Pyykkö, Mol. Phys. 116, 1328, 2018), the last good to 8%. The cores are frozen, so their polarisation is left out. The atoms described are any H, any hydroxyl's O, the nearest metal to any H on metal and, where electrons are trapped, the nearby metal or pair of metals whose spheres gain most s electrons in r²SCAN. Beside an H, those must also match the metals that hold the electrons in our DFT code. If that leaves no O or no metal, the most changed one is added, which is that within 4 Å whose 1s level the defect moves most, up or down. In, Ga and Zn count as bonded to O within 2.65, 2.35 and 2.5 Å, and to H within 2.45, 2.2 and 2.25, and H to O within 1.3.", "film's_making": "The film is modelled by 8 cubic, periodic and stoichiometric cells of 171 atoms, with no surface and no hydrogen of their own. A learned potential cooled each from a melt, at 10 K/ps from 1,900 to 700 K, at no pressure. r²SCAN relaxed the cells to zero pressure, though a cube keeps a shear stress of about 1 GPa, and aged them: it put a vacancy (neutral, and +2) or a proton at each O, or a hydride beside each metal atom, relaxed, undid that and relaxed again, and kept any form that was over 0.04 eV lower with no O–O or metal–metal bond. A wider search can still find lower ones. A sputtered or ALD film isn't made so, and its structure may differ.", "known_errors": "Against PySCF's r²SCAN with all electrons in 11 small molecules, the gradients at In, Ga and Zn were on average 10 to 12% too small with the usual potentials, and 2 to 4% with semicore ones, which free the next s and p shells. With either they were about 4% too small at O, and 3% too large at H. In four cells of amorphous InGaZnO₄, semicore potentials raised In's by 10%, Ga's by 9% and Zn's by 4%. No value here is corrected for that. In five defects' cells with the usual potentials, a cutoff of 600 eV or four k-points moved an element's in r²SCAN by under 1% on average. No larger cell was tried, and no second code has repeated a film.", "lab_check": "Against seven measured couplings of Zn, Ga and O in crystalline oxides and hydroxides, r²SCAN's median miss was 20%, which misses our bar of 15%, LAK's 20% and HSE06's 18%. r²SCAN's were 20 to 26% too small at three Ga, 43% at the one Zn, and up to 17% too large at three O. With semicore potentials, which we tried afterwards, its median miss was 18%. We found none at In or H, or in a film.", "series": "Quadrupole couplings: added H atoms in amorphous In–Ga–Zn oxide (In:Ga:Zn = 2:1:1)", "cell": {"name": "cell 7, site 111", "atoms_with_no_defect": "In36 Ga18 Zn18 O99", "side_Å": 13.11, "film's_density_g/cm³": 6.1}, "charge": "+1", "hydrogen_is": "a hydroxyl", "atoms_within_4_Å_of_the_defect_or_described_below,_by_their_numbers_in_this_cell,_xyz_in_Å": "H 171: 0.00 0.00 0.00; O 170: 0.69 0.74 0.07; O 137: -0.98 -1.19 -0.18; Ga 49: 0.45 1.47 -1.75; Zn 61: 1.80 -0.50 1.61; In 23: -0.04 1.88 1.90; Ga 47: -0.09 -2.73 0.10; Zn 58: -1.89 -0.85 -1.84; O 126: 0.79 -0.10 -2.66; O 134: -1.33 1.84 -1.76; O 148: -2.03 1.19 1.65; O 111: 0.58 0.22 3.02; In 1: -2.74 -1.03 1.08; O 159: 0.96 -2.51 1.68; In 12: 2.23 -1.30 -1.84; O 125: 2.99 -1.13 0.19; In 21: -2.66 2.04 -0.16; O 162: -3.31 0.01 -0.72; O 94: 1.32 -3.01 -1.05; O 107: 0.01 3.46 0.46; O 119: -1.69 -1.92 2.78; O 144: 1.61 2.86 -2.03", "nuclei": [{"nucleus": "²H of atom 171", "is": "a hydroxyl's H", "neighbours_(and_how_many_O_each_metal_has)": "nearest O at 1.016 and 1.55 Å; its O has Ga at 1.98 Å (4 O), Zn at 2.26 Å (5 O), In at 2.28 Å (6 O)", "C_Q_MHz": {"r²SCAN": 0.157, "LAK": 0.153, "HSE06": 0.157}, "η": {"r²SCAN": 0.11, "LAK": 0.11, "HSE06": 0.11}}, {"nucleus": "¹⁷O of atom 170", "is": "a hydroxyl's O", "neighbours_(and_how_many_O_each_metal_has)": "Ga at 1.98 Å (4 O), Zn at 2.26 Å (5 O), In at 2.28 Å (6 O); H at 1.016 Å", "from_the_defect_Å": 1.02, "in_the_perfect_film": "Ga at 1.86 Å (4 O), Zn at 2.04 Å (5 O), In at 2.18 Å (6 O), In at 2.46 Å (6 O)", "moved_from_there_Å": 0.46, "in_the_perfect_film_in_r²SCAN": {"C_Q_MHz": -4.56, "η": 0.51}, "C_Q_MHz": {"r²SCAN": 4.49, "LAK": 4.53, "HSE06": 4.55}, "η": {"r²SCAN": 0.58, "LAK": 0.7, "HSE06": 0.56}}, {"nucleus": "⁷¹Ga of atom 49", "is": "the most changed metal within 4 Å", "neighbours": "O at 1.82, 1.83, 1.85 and 1.98 Å; nearest metal In at 3.09 Å", "from_the_defect_Å": 2.33, "in_the_perfect_film": "O at 1.84, 1.86, 1.86 and 1.87 Å; nearest metal In at 2.94 Å", "moved_from_there_Å": 0.17, "in_the_perfect_film_in_r²SCAN": {"C_Q_MHz": 6.1, "η": 0.56}, "C_Q_MHz": {"r²SCAN": 25.4, "LAK": 25.6, "HSE06": 26.1}, "η": {"r²SCAN": 0.22, "LAK": 0.23, "HSE06": 0.23}}], "other_atoms_within_4_Å": {"columns": "the atom (and its neighbours), its distance from the defect in Å, C_Q in MHz in the perfect film in r²SCAN, the same here in r²SCAN, LAK and HSE06, and η here in r²SCAN", "rows": ["O 137 (InGaZn) 1.55 3.71 -2.32 -2.17 -2.43 0.93", "Zn 61 (5 O) 2.46 -21.5 27.7 28.3 -28.0 0.98", "In 23 (6 O) 2.67 -138 -163 -162 -171 0.74", "Ga 47 (4 O) 2.73 17.3 16.7 16.8 17.4 0.73", "Zn 58 (4 O) 2.77 -34.2 -29.9 -30.2 -31.3 0.47", "O 126 (In2Ga) 2.78 5.31 5.37 4.98 5.64 0.38", "O 134 (In2Ga) 2.87 5.30 5.34 4.99 5.56 0.65", "O 148 (In3Zn) 2.87 2.62 2.43 2.17 2.64 0.38", "O 111 (In3Zn) 3.09 2.98 2.95 2.74 3.10 0.55", "In 1 (6 O) 3.12 -218 -178 -176 -189 0.70", "O 159 (InGa2Zn) 3.17 2.95 2.84 2.68 2.97 0.61", "In 12 (5 O) 3.17 137 155 153 163 0.63", "O 125 (In3Zn) 3.20 2.11 2.30 2.15 2.40 0.49", "In 21 (5 O) 3.36 92 92 92 95 0.85", "O 162 (In3Zn) 3.39 -1.50 -1.39 -1.25 -1.53 0.31", "O 94 (In2Ga, was In3Ga) 3.45 2.13 -2.33 -2.17 -2.46 0.89", "O 107 (In3) 3.49 4.77 4.73 4.46 4.89 0.36", "O 119 (In2GaZn) 3.78 -2.84 -2.94 -2.80 -3.08 0.04", "O 144 (In2Ga) 3.86 5.92 6.33 5.86 6.60 0.48"]}, "run_times": ["r²SCAN ground state, with core levels and field gradients, in VASP, 2 runs (171 to 172 atoms): 644 to 897 s each on 16 vCPUs (AMD EPYC, Intel Xeon).", "LAK ground state, with core levels and field gradients, in VASP (172 atoms): 663 s on 16 vCPUs (Intel Xeon).", "HSE06 ground state, with core levels and field gradients, in VASP (172 atoms): 4,189 s on 16 vCPUs (AMD EPYC)."]}